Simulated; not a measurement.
{"what": "The least recoil energy that knocks Br off a surface, as in sputtering and in the ion step of plasma atomic layer etching", "surface": "bare amorphous InGaZnO₄, then modified (added HBr: 2 in the cell, or 1.7 per nm²)", "kick": "It's given to the Br atom, along the outward normal.", "series": "Other records change the material, its ending, the modifier, its coverage, the kicked atoms or the angle.", "method": "Born–Oppenheimer molecular dynamics in plane-wave PAW DFT, with r²SCAN in VASP, a cutoff of 400 eV and no dipole correction. It has Γ alone, Gaussian smearing of 0.08 eV, whose free energy it follows, and the PAW files Br, Ga_d, H, In_d, O and Zn.", "search": "The kicked atoms are given one common velocity, and the rest start still, at 0 K. Velocity Verlet moves them on VASP's forces, with no thermostat and a time step that keeps each move under about 0.1 Å. As bonds stretch, the electrons are solved again from spin-polarised starts, and a lower state is taken. A trial near the threshold then goes back to about where that state became the lower. The energy that it still gains is added to the outward motion of the kicked atoms and their ligands. A trial ends once the leading atom has turned back, or has come clear, with whatever it carries, by 2.5 Å more than the covalent radii's sum and at least 4 Å, or by 0.8 Å less once it's over the whole slab and pulled by under 0.2 eV/Å. One that does neither in 1.6 ps or 700 steps, or that nears the slab's next image, counts as not leaving. One that is clear counts as leaving if it has energy to spare. That is its kinetic energy along the normal, less the binding that remains and the numerical drift of the total energy, of which a hot molecule, or one with atoms that weren't kicked, is charged only its rise's share. The binding comes from the slab and the fragment calculated apart, each neutral and as it stands. Kicks are tried until one that takes it off and one that doesn't lie within 6%. That assumes that a stronger kick never does less, which can fail where the atom runs into others or can take them with it. Where that seemed likely, a weaker kick was tried too.", "limits": "This is one site and one direction, and counts only the first flight. What leaves is taken to be neutral, and the electrons stay in their lowest state that was found. Their total spin is free to change, which a real flight may be too quick for, and would then cost more. There are no vibrations, which would spread the threshold, and no spin–orbit coupling, which would lower it for a heavy open-shell atom. It isn't the ion energy at which sputtering begins, since an ion passes on only part of its energy, and that has to be turned outwards.", "check_against_measurements": "Three thresholds in r²SCAN were checked against electron-beam damage. A threshold's largest part is the energy to free an atom, which was checked by 24 elements' cohesive energies, without zero-point or spin–orbit terms. In r²SCAN those are a mean of 0.36 eV (6%) off, and the differences between elements 0.51 eV (25%), of which 94% have the right sign. The three thresholds meet the marks that were set beforehand, and those differences miss theirs, of 20%. Neither check has a surface of this sort, so it's unchecked.", "slab": "Ga₁₂In₁₂Zn₁₂Br₂H₈O₅₁, over 116 Å². The slab was cut from a glass that the learned potential PET-MAD-S 1.6 quenched from the melt, and that r²SCAN+rVV10 relaxed to zero stress. Its lower part is held, and carries three split water molecules. That potential placed the water, and annealed the slab, and r²SCAN+rVV10 then chose among several forms. Of the surface before its modification: This is one patch of 1.2 nm² of one glass, whose sites differ from each other and from other patches'. The modified layer is the lowest, in r²SCAN+rVV10 in our DFT code, of those that learned potentials proposed after 4,067 trial structures. A plasma leaves a layer that is less ordered, and often thicker. Its lattice is r²SCAN+rVV10's, from our DFT code. Its free atoms were relaxed in r²SCAN in VASP, to a largest force of 0.04 eV/Å.", "threshold_in_r²SCAN": {"eV": 4.86, "between_eV": [4.661, 4.917], "found": "where the spare energy vanishes, by interpolation", "the_Br_leaves_just_above_it_as": "Br", "ratio_to_the_frozen_removal_energy": 1.23}, "the_kicked_atoms": {"about": "In r²SCAN, before the kick. Bonds are judged by distance, up to 1.25 times the covalent radii's sum, but none is counted between a compound's cations, and only one for an H on a non-metal. Bader's charges scatter by about 0.1 e between like atoms.", "kicked_mass_Da": 79.9, "depth_of_the_Br_under_the_highest_atom_Å": 0.52, "bonds_to_the_rest_Å": {"Br–Ga": [2.3]}, "Bader_charges_e": {"the_kicked_Br": -0.52, "mean_of_the_atoms_that_hold_it": {"Ga": 1.72}}, "the_slab's_gap_on_these_k_points_eV": 1.82}, "frozen_removal_energy": {"about": "The energy to take the kicked atoms far away with every atom frozen, theirs and the slab's, as single points on the r²SCAN structure. The slab and the free atoms are each neutral, and each the lowest that a few starting spins led to. The other methods start from r²SCAN's electronic states, and only rVV10 has long-range dispersion. Nothing relaxes, so it's more than a desorption energy.", "eV": {"r²SCAN": 3.95, "r²SCAN+rVV10": 4.08, "PBEsol": 3.97, "RPBE": 3.45, "HSE06": 3.92}, "the_methods": "agree that it costs energy", "spread_eV": 0.63, "spread_%_of_r²SCAN's": 15.9, "moments_in_r²SCAN_μB": {"free Br": 1, "the slab that is left": 1.0}}, "trials_in_r²SCAN": [{"kick_eV": 4.661, "outcome": "Br comes clear, but would fall back", "after_fs": 276, "steps_calculated": 188, "highest_rise_Å": 4.06, "kinetic_energy_along_the_normal_eV": 0.22, "binding_that_remains_eV": 0.68, "spare_eV": -0.4, "gained_by_changes_of_spin_state_eV": 0.04, "drift_of_the_total_energy_%_of_the_kick": -1.3}, {"kick_eV": 4.917, "outcome": "Br leaves", "after_fs": 186, "steps_calculated": 128, "highest_rise_Å": 3.62, "kinetic_energy_along_the_normal_eV": 0.62, "binding_that_remains_eV": 0.51, "spare_eV": 0.11, "gained_by_changes_of_spin_state_eV": 0.04, "drift_of_the_total_energy_%_of_the_kick": 0.0}, {"kick_eV": 5.836, "outcome": "Br leaves", "after_fs": 129, "steps_calculated": 90, "highest_rise_Å": 3.4, "kinetic_energy_along_the_normal_eV": 1.71, "binding_that_remains_eV": 0.42, "spare_eV": 1.28, "gained_by_changes_of_spin_state_eV": 0.03, "drift_of_the_total_energy_%_of_the_kick": 0.2}], "the_slowest_flight_that_left": {"about": "In r²SCAN, after the kick of 4.917 eV. The rise, the kinetic energy and the pull are along the normal, for the centre of mass of the kicked atoms with any ligands that hung on them, less any that have broken away. Their moment is that within the PAW spheres, which hold only part of it.", "columns": ["fs", "rise_Å", "kinetic_energy_eV", "the_cell's_potential_energy_eV", "pull_back_eV_per_Å", "moment_μB"], "rows": [[16.3, 0.54, 4.14, 0.74, 2.09, 0.0], [32.8, 1.03, 3.12, 1.64, 1.99, 0.0], [52.3, 1.52, 2.22, 2.42, 1.65, 0.0], [76.3, 2.03, 1.49, 3.12, 1.28, 0.0], [104.8, 2.52, 1.03, 3.57, 0.71, 0.34], [139.3, 3.02, 0.77, 3.81, 0.37, 0.41], [176.8, 3.5, 0.64, 3.81, 0.18, 0.39]], "hardest_pull_eV_per_Å": 2.14, "at_a_rise_of_Å": 0.73, "as_Br_comes_clear": {"angle_from_the_normal_deg": 30, "kinetic_energy_of_its_sideways_motion_eV": 0.2, "kinetic_energy_of_the_slab_eV": 0.33, "largest_move_of_an_atom_of_the_slab_Å": 0.89}}, "least_energy_of_a_particle_that_could_give_the_kick": {"about": "By the kinematics of one elastic head-on collision, from the r²SCAN threshold. They hold only for one direct hit from behind the atom, as by an electron that has crossed a thin foil, and aren't thresholds for a plasma's ions.", "an_ion_eV": {"He": 26.8, "Ne": 7.55, "Ar": 5.47, "Kr": 4.87, "Xe": 5.17}, "an_electron_keV": 154.0}, "tests_of_the_method": {"The frozen removal energy in r²SCAN on a shifted 2×2 mesh": {"eV": 4.03, "difference_eV": 0.08, "difference_%": 2.0}}, "structure": {"about": "In Å, with atoms counted from 0.", "cell": [[10.829, 0.0, 0.0], [0.318, 10.751, 0.0], [0.0, 0.0, 26.0]], "symbols": ["O", "O", "Zn", "Zn", "O", "In", "In", "O", "O", "O", "Zn", "O", "O", "In", "Ga", "Ga", "O", "O", "O", "O", "O", "Zn", "O", "In", "In", "O", "O", "O", "O", "In", "O", "In", "Zn", "O", "Ga", "Zn", "In", "O", "Zn", "O", "O", "H", "H", "O", "H", "H", "O", "H", "H", "In", "O", "O", "O", "O", "Ga", "O", "O", "Zn", "O", "O", "Ga", "O", "O", "O", "O", "Ga", "Ga", "In", "Zn", "O", "Zn", "In", "In", "Ga", "O", "O", "O", "O", "Ga", "O", "O", "Zn", "O", "Zn", "O", "O", "O", "O", "O", "Ga", "O", "Ga", "Ga", "Br", "H", "H", "Br"], "positions": [[8.868, 9.608, 3.05], [4.489, 2.702, 5.114], [3.717, 7.121, 3.902], [6.086, 3.032, 4.03], [6.423, 4.947, 3.963], [3.377, 4.463, 5.578], [2.622, 1.39, 5.402], [1.716, 3.176, 5.243], [3.888, 10.652, 4.162], [0.259, 7.92, 5.051], [0.766, 6.134, 4.088], [2.601, 5.678, 4.016], [10.501, 5.272, 5.447], [7.698, 0.346, 4.124], [4.83, 9.322, 5.173], [9.493, 8.29, 4.071], [5.386, 7.717, 4.442], [3.435, 8.628, 6.243], [8.09, 4.944, 6.619], [6.345, 10.305, 5.376], [8.415, 7.617, 5.45], [1.709, 9.127, 5.236], [9.246, 10.39, 5.787], [6.727, 6.307, 5.645], [10.23, 7.105, 6.838], [7.258, 2.042, 5.269], [2.184, 5.177, 7.183], [3.678, 0.929, 7.12], [9.913, 2.411, 6.734], [0.573, 3.853, 6.89], [4.987, 5.459, 6.582], [7.68, 9.351, 6.783], [4.381, 7.154, 7.381], [0.994, 0.127, 5.881], [10.218, 0.599, 6.681], [8.079, 2.971, 6.749], [5.629, 1.426, 6.6], [6.286, 7.765, 7.385], [2.419, 8.978, 7.968], [6.467, 2.804, 7.964], [10.09, 6.826, 2.95], [9.985, 6.903, 2.0], [9.552, 5.044, 5.396], [6.706, 1.677, 2.732], [6.159, 1.301, 2.038], [6.772, 5.285, 3.134], [2.513, 8.651, 3.381], [1.832, 8.44, 2.737], [3.297, 10.146, 3.561], [2.432, 5.416, 9.201], [0.557, 8.486, 7.915], [3.222, 7.34, 8.925], [10.431, 5.535, 8.221], [7.168, 5.713, 9.178], [10.199, 9.283, 9.098], [8.737, 8.298, 8.395], [6.561, 0.081, 7.982], [5.736, 4.576, 8.271], [2.843, 10.268, 9.292], [1.496, 2.481, 8.447], [2.928, 1.269, 8.811], [9.952, 0.307, 8.515], [4.324, 4.639, 9.61], [4.341, 1.756, 9.93], [8.988, 3.352, 9.258], [8.691, 5.0, 8.437], [7.062, 7.571, 9.213], [6.411, 1.235, 9.631], [3.804, 8.473, 10.459], [2.449, 8.696, 11.77], [9.114, 0.14, 11.806], [2.053, 2.97, 12.083], [10.627, 1.987, 9.622], [4.743, 3.372, 10.875], [7.648, 6.431, 13.841], [7.975, 7.819, 11.051], [1.351, 1.429, 11.001], [10.477, 6.786, 12.526], [8.291, 3.363, 11.018], [7.644, 10.733, 11.049], [1.345, 4.652, 10.793], [0.653, 8.368, 12.314], [9.485, 2.034, 11.509], [1.803, 10.304, 10.974], [3.906, 3.485, 12.467], [6.547, 2.926, 10.963], [5.689, 8.571, 10.11], [8.97, 4.954, 11.601], [10.663, 9.601, 10.835], [8.57, 6.667, 12.34], [0.332, 3.655, 13.113], [6.775, 9.185, 11.496], [10.805, 5.108, 11.915], [-0.553, 9.955, 13.895], [-0.35, 2.974, 12.898], [7.029, 7.149, 14.034], [5.677, 9.283, 13.51]], "held_atoms": [0, 1, 2, 3, 4, 5, 6, 7, 8, 9, 10, 11, 12, 13, 14, 15, 16, 17, 18, 19, 20, 21, 22, 23, 24, 25, 26, 27, 28, 29, 30, 31, 32, 33, 34, 35, 36, 37, 38, 39, 40, 41, 42, 43, 44, 45, 46, 47, 48], "kicked_atoms": [96], "direction_of_the_kick": [0, 0, 1], "moves_of_over_0.2_Å_by_the_end_of_the_trial_at_4.917_eV": {"In 67": [-0.09, -0.13, 0.14], "O 74": [-0.24, 0.23, 0.09], "O 75": [0.02, -0.06, 0.2], "O 79": [-0.21, -0.02, 0.34], "O 87": [-0.07, -0.02, 0.22], "Ga 89": [0.04, -0.01, 0.28], "Ga 91": [-0.02, -0.13, 0.2], "H 95": [0.55, 0.02, 0.71], "Br 96": [0.88, -0.21, 3.61]}}, "run_times": ["r²SCAN relaxation in VASP (97 atoms): 2,019 s on 16 vCPUs (AMD EPYC).", "single point in VASP (r²SCAN), 7 runs (96 to 97 atoms): 303 to 1,141 s each on 16 vCPUs (AMD EPYC).", "single points of a free atom or molecule in VASP, in several spin states (r²SCAN) (1 atoms): 54 s on 16 vCPUs (AMD EPYC).", "a leg of a r²SCAN trajectory in VASP, 13 runs (97 atoms): 3,289 to 5,861 s each on 16 vCPUs (AMD EPYC, Intel Xeon).", "single points in VASP (r²SCAN, r²SCAN+rVV10, PBEsol, RPBE), 2 runs (96 to 97 atoms): 496 to 744 s each on 16 vCPUs (AMD EPYC, Intel Xeon).", "single points of a free atom or molecule in VASP, in several spin states (r²SCAN, r²SCAN+rVV10, PBEsol, RPBE) (1 atoms): 83 s on 16 vCPUs (AMD EPYC).", "r²SCAN single point in VASP, with Bader's charges by critic2 (97 atoms): 247 s on 16 vCPUs (AMD EPYC).", "single points in VASP (r²SCAN, HSE06), 2 runs (96 to 97 atoms): 778 to 2,370 s each on 16 vCPUs (AMD EPYC).", "single points of a free atom or molecule in VASP, in several spin states (r²SCAN, HSE06) (1 atoms): 62 s on 16 vCPUs (Intel Xeon)."]}